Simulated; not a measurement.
{"formula": "FeNiPd14", "space_group": "Amm2", "property": "Bader charges", "method": {"name": "r²SCAN, with Bader's analysis of the density", "program": "our DFT code", "known_error": "In our tests on over 100 crystals, our DFT code's and VASP's mean charges of an element differed by 0.01 e in the median, and by about 0.3 e at most, in perchlorates, where our DFT code's match a calculation with all the electrons."}, "notes": ["Sites are numbered by element in the order of the structure's list, and are given only where an element's atoms differ by 0.05 e or more.", "A Bader charge is not an oxidation state: in a salt it's usually smaller, and in an alloy it also counts how the atoms share the space.", "Our own script averages the atoms' charges, and gives any maximum of the density on a bond between two like atoms of a non-metal or metalloid to those atoms.", "Electrons between the atoms, as in an electride, count as an atom's unless the density has a maximum there.", "The remaining notes are on the crystal's structure and ground state.", "r²SCAN puts the magnetic metals Cr, Fe and Co too low in energy beside many of their compounds, so one that has been made can seem unstable, most of all where that element is among its competing phases.", "r²SCAN can give a metal moments that are too large, or that the real one lacks, and can choose the wrong order."], "values": {"mean_charges_e": {"Fe": 0.85, "Ni": 0.34, "Pd": -0.08}, "charges_of_unlike_sites_e": {"Pd1": -0.05, "Pd2": -0.03, "Pd3": -0.07, "Pd4": -0.03, "Pd5": -0.18, "Pd6": -0.03, "Pd7": -0.13}, "mean_basin_volumes_Å3": {"Fe": 10.7, "Ni": 11.4, "Pd": 15.2}}, "structure": {"cell": {"a": 8.954, "b": 5.516, "c": 9.485}, "sites": [["Fe", "2a", 0, 0, 0], ["Ni", "2a", 0, 0, 0.4889], ["Pd", "2b", 0.5, 0, 0.3392], ["Pd", "2b", 0.5, 0, 0.8385], ["Pd", "4c", 0.2474, 0, 0.168], ["Pd", "4c", 0.2485, 0, 0.668], ["Pd", "4d", 0, 0.2492, 0.7412], ["Pd", "4e", 0.5, 0.2498, 0.0874], ["Pd", "8f", 0.2363, 0.2496, 0.9215]], "relaxed_in": "r²SCAN", "starting_structure": "a calculated one from the Alexandria database"}, "ground_state": {"method": "r²SCAN", "program": "our DFT code", "energy_above_hull_meV_per_atom": 34, "magnetic_order": "ferromagnetic"}, "run_times": {"this_property": ["Our DFT code, r²SCAN single point with Bader charges (16 atoms, 1,008 k-points, spin-polarised): 4.8 min on 16 vCPUs (AMD EPYC)."]}}